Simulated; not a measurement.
{"formula": "Zr2TiAl", "space_group": "Fm-3m", "property": "surface energy and work function", "of": {"face": "(1 0 0)", "terminations": ["TiAl, with 2 Zr at 1.71 Å beneath it as cut", "2 Zr, with TiAl at 1.71 Å beneath it as cut"]}, "method": {"name": "r²SCAN on a slab", "program": "dft", "known_error": "In our r²SCAN tests on four faces of Fe and Ni, work functions were 0.25 to 1.0 eV too low, and Fe's mean surface energy matched measurement; other magnets' are untested."}, "notes": ["The slab was started in the crystal's magnetic order, and no other was tried at the face.", "The surface stress is rough: in our test on one face of a metal, it went from 0.8 to 1.9 N/m with the mesh and the thickness.", "The moments are sizes, for each element's outermost atoms, however deep those lie. Each is within a sphere whose radius is about 0.4 of its atom's shortest bond, so a change in that bond at the face changes the value by that alone.", "The cut breaks 17.0 Zr–Al (2.97 Å), 17.0 Zr–Ti (2.97 Å), 8.5 Ti–Al (3.43 Å) and 8.5 Zr–Zr (3.43 Å) bonds per nm², for the two new faces together.", "The slab's two sides differ, so its energy and stress are their means, and any pair of numbers is in the order of the terminations.", "The slab is bare and stoichiometric. A learned potential (PET-OMat) chose its cut and starting positions, from which r²SCAN relaxed it, with its middle held. A reconstruction may have been missed, and no other thickness was tried.", "The remaining notes are on the crystal's structure and ground state.", "A real form can lie above another if it is made at high pressure or temperature. DFT can also misrank two forms, as r²SCAN puts rutile above anatase, and hcp Co above bcc.", "r²SCAN can give a metal moments that are too large, or that the real one lacks, and can choose the wrong order."], "caution": "The crystal's structure or ground state is in some doubt; see the notes after the results.", "values": {"mean_surface_energy_J_per_m2": 1.74, "work_function_eV": [3.43, 3.83], "mean_tensile_surface_stress_averaged_over_directions_N_per_m": 2.4, "outer_atoms_move_out_from_slab_middle_A": [{"Ti": 0.02, "Al": -0.15}, {"Zr": -0.1}], "moment_within_spheres_of_topmost_atoms_μB": [{"Ti": 1.65}, {"Ti": 1.37}], "their_moment_within_spheres_in_the_crystal_μB": [{"Ti": 1.61}, {"Ti": 1.61}]}, "structure": {"cell": {"a": 6.855}, "sites": [["Zr", "8c", 0.25, 0.25, 0.25], ["Ti", "4a", 0, 0, 0], ["Al", "4b", 0.5, 0.5, 0.5]], "relaxed_in": "r²SCAN", "starting_structure": "a calculated one from the Materials Project", "slab": {"atoms": 12, "thickness_A": 10.3, "surface_cell": {"a": 4.85, "b": 4.85, "gamma": 90.0}}}, "ground_state": {"method": "r²SCAN", "program": "dft", "energy_above_hull_meV_per_atom": 69, "magnetic_order": "ferromagnetic"}, "notes_on_the_results": {"notes": ["The remaining notes are on the crystal's structure and ground state.", "Another structure of this formula, one from Alexandria in space group P4/mmm, lies 39 meV per atom below the crystal."]}, "run_times": {"this_property": ["The learned potential PET-OMat, first guess at the structure, which DFT may not use (4 atoms): 7 s on 4 vCPUs (Intel Xeon).", "The learned potential PET-OMat, screening and relaxations of candidate slabs, 3 runs (at most 96 atoms): from 20 s (1 face) to 72 s (8 faces) on 16 vCPUs, summing to 2.0 min.", "r²SCAN relaxation in a fixed cell, 5 runs (spin-polarised, cell with vacuum): from 34 s (12 atoms, 64 k-points, 4 steps) to 2.7 min (24 atoms, 40 k-points, 7 steps) on 16 vCPUs (Intel Xeon), summing to 8.4 min.", "r²SCAN single point, 6 runs (spin-polarised): from 36 s (12 atoms, 144 k-points, cell with vacuum) to 2.6 min (24 atoms, 84 k-points, cell with vacuum) on 16 vCPUs (Intel Xeon), summing to 8.8 min.", "r²SCAN single point, 3 runs (4 atoms, spin-polarised): from 1.8 min (2,448 k-points) to 3.6 min (2,592 k-points) on 4 vCPUs (Intel Xeon), summing to 7.2 min.", "Together these used 5.6 vCPU-hours.", "These runs were for 5 cuts of its faces together."]}}